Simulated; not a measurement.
{"formula": "RbVO(PO4)", "space_group": "P2_12_12_1", "property": "dielectric response", "method": {"name": "r²SCAN+U (U = 1 eV on V) finite displacements for the vibrations and the Born charges, by forces and Berry phases, and HSE06 perturbation theory for the electronic permittivity, at 0 K, in its magnetic order", "program": "dft", "known_error": "In our tests of this method on magnetic insulators in which HSE06 gave a value, most of them with a U, the electronic permittivity was typically 5% from the measured one (12 crystals, whose mean errors reached 10%), and the static one typically 7% (15, many measured at room temperature, whose mean errors reached 21%)."}, "notes": ["Perturbation theory here doesn't take r²SCAN with spin, so the electronic permittivity is HSE06's, on the same structure.", "The indices and the reflectance, at normal incidence, hold well below the gap and above the vibrations, and the polarisability is by Clausius and Mossotti's relation. A single permittivity is a mean over directions, and the single index and the reflectance follow from the mean electronic permittivity. The principal indices are listed lowest first, and the birefringence is their spread.", "Tensors have x along a and y in the plane of a and b, and a Born tensor is that of the atom at its site's listed position, with a row for each direction of the field. An element's sites are numbered in the structure's order.", "The listed frequencies are harmonic, at Γ and transverse, with each degenerate set given once. Stability away from Γ wasn't calculated.", "The static permittivity is for a cell that keeps its shape, so it leaves out any part from a piezoelectric strain.", "The remaining notes are on the crystal's structure and ground state.", "A real form can lie above another if it is made at high pressure or temperature. DFT can also misrank two forms, as r²SCAN puts rutile above anatase, and hcp Co above bcc.", "r²SCAN+U can choose the wrong magnetic order, or give one to a crystal that really has none.", "A U can give moments to a compound with one d electron that really has none, as it does the metal SrVO₃, and VO₂, whose ions really pair."], "caution": "The crystal's structure or ground state is in some doubt; see the notes after the results.", "structure": {"cell": {"a": 7.622, "b": 7.925, "c": 8.335}, "sites": [["Rb", "4a", 0.1204, 0.045, 0.2725], ["V", "4a", 0.1119, 0.4625, 0.621], ["P", "4a", 0.1249, 0.3197, 0.9036], ["O", "4a", 0.0203, 0.93, 0.6752], ["O", "4a", 0.0619, 0.1405, 0.9352], ["O", "4a", 0.0682, 0.3318, 0.4811], ["O", "4a", 0.1886, 0.3933, 0.0639], ["O", "4a", 0.232, 0.669, 0.272]], "relaxed_in": "r²SCAN+U (U = 1 eV on V)", "starting_structure": "a measured one from the Crystallography Open Database"}, "values": {"static_permittivity": 5.39, "electronic_permittivity": 2.57, "ionic_permittivity": 2.82, "refractive_index": 1.6, "principal_refractive_indices": [1.554, 1.601, 1.649], "birefringence": 0.094, "reflectance_below_the_gap": 0.054, "electronic_polarisability_Å3_per_formula_unit": 10.3, "static_permittivity_tensor": [[4.55, 0, 0], [0, 5.61, 0], [0, 0, 6.0]], "electronic_permittivity_tensor": [[2.42, 0, 0], [0, 2.56, 0], [0, 0, 2.72]], "born_charges_e": [{"site": "Rb", "mean": 1.31, "tensor": [[1.41, -0.04, -0.02], [-0.09, 1.21, -0.05], [-0.02, 0.06, 1.29]]}, {"site": "V", "mean": 3.0, "tensor": [[2.63, -0.08, 0.11], [-0.27, 3.0, -0.53], [-0.17, -0.4, 3.36]]}, {"site": "P", "mean": 3.54, "tensor": [[2.63, 0.96, 0.65], [0.52, 3.84, -0.16], [0.39, -0.41, 4.16]]}, {"site": "O1", "mean": -1.52, "tensor": [[-1.36, -0.17, -0.05], [-0.2, -1.2, -0.53], [0.06, -0.53, -1.99]]}, {"site": "O2", "mean": -1.8, "tensor": [[-1.5, -1.13, -0.11], [-1.02, -2.78, 0.03], [-0.03, 0.17, -1.13]]}, {"site": "O3", "mean": -1.21, "tensor": [[-0.7, -0.17, -0.23], [-0.11, -1.31, -0.66], [-0.24, -0.75, -1.62]]}, {"site": "O4", "mean": -1.79, "tensor": [[-1.69, -0.8, -0.85], [-0.67, -1.55, -0.68], [-0.78, -0.72, -2.14]]}, {"site": "O5", "mean": -1.52, "tensor": [[-1.42, 0.07, 0.02], [0.19, -1.22, -0.46], [0.03, -0.54, -1.92]]}], "infrared_active_frequencies_cm-1": [65, 67, 76, 78, 83, 86, 87, 90, 98, 107, 107, 118, 119, 127, 133, 146, 149, 153, 179, 180, 185, 191, 216, 228, 242, 246, 253, 258, 263, 286, 308, 336, 338, 344, 351, 367, 383, 385, 396, 407, 422, 439, 532, 534, 535, 558, 560, 566, 578, 586, 589, 643, 648, 662, 957, 963, 963, 979, 987, 991, 1009, 1015, 1025, 1038, 1042, 1090, 1123, 1142, 1157], "permittivity_that_each_adds": [0.1, 0.02, 0.05, 0.11, 0.0, 0.31, 0.1, 0.37, 0.07, 0.03, 0.02, 0.0, 0.19, 0.0, 0.1, 0.0, 0.0, 0.0, 0.0, 0.0, 0.0, 0.0, 0.02, 0.0, 0.0, 0.0, 0.02, 0.01, 0.0, 0.01, 0.05, 0.0, 0.01, 0.01, 0.0, 0.1, 0.0, 0.08, 0.13, 0.04, 0.0, 0.13, 0.01, 0.01, 0.08, 0.01, 0.01, 0.03, 0.06, 0.0, 0.01, 0.02, 0.08, 0.0, 0.01, 0.0, 0.0, 0.06, 0.0, 0.01, 0.03, 0.03, 0.0, 0.12, 0.04, 0.09, 0.01, 0.0, 0.0], "other_optical_frequencies_cm-1": [61, 67, 78, 93, 95, 100, 144, 186, 218, 249, 284, 287, 347, 388, 414, 523, 555, 559, 657, 960, 983, 1028, 1032, 1080], "highest_polar_longitudinal_frequency_cm-1": 1172}, "ground_state": {"method": "r²SCAN+U", "program": "dft", "energy_above_hull_meV_per_atom": 22, "magnetic_order": "ferromagnetic", "kind_of_order_is_decided_in_this_method": false}, "notes_on_the_results": {"notes": ["Of the 2.82 that the ions add to the mean permittivity, 0.37 comes from the vibration at 90 cm⁻¹ (kinetic energy 71% Rb and 18% O) and 0.31 from that at 86 cm⁻¹ (59% Rb and 28% O). The lowest vibration that adds 0.1 or more is at 78 cm⁻¹ (91% Rb), and adds 0.11. The polar vibrations' mean frequency, weighted by what each adds and taken over inverse squares, is 127 cm⁻¹. That leaves out those under 67 cm⁻¹, which together add only 0.10.", "The lowest optical vibration's kinetic energy is 86% Rb and 10% O, and the highest one's 62% O and 36% P.", "For comparison, the crystal was relaxed again and calculated wholly in PBEsol, with a U of 2.4 eV on V. Its volume there is 0.1% smaller. Its gap on the k-mesh is then 2.66 eV. That gives a mean electronic permittivity of 2.81 and a static one of 5.93, with the lowest vibration at 57 cm⁻¹. That relaxation, and any run in PBEsol with phonons or Berry phases, count in this record's times, but not in its values.", "The remaining notes are on the crystal's structure and ground state.", "The crystal lies 22 meV per atom above another structure of this formula, one built by analogy with a form of RbTiPO₅, in space group Pna2_1.", "The magnetic order is undecided, since the lowest states are too close to rank with confidence.", "The gap depends on the order: in r²SCAN+U and on the same k-points, another state, with opposed spins and no net moment, has a gap that is 0.08 eV wider."]}, "run_times": {"this_property": ["r²SCAN+U finite-difference Γ-point phonons with their ground state (32 atoms, 36 k-points, spin-polarised): 43 min on 16 vCPUs (Intel Xeon).", "r²SCAN+U single point with Berry-phase polarisation, 49 runs (32 atoms, 4×4×4 k-mesh, spin-polarised): 29 s to 2.8 min each on 16 vCPUs, summing to 66 min.", "HSE06 single point (32 atoms, 3×3×3 k-mesh, spin-polarised): 15 min on 16 vCPUs (Intel Xeon).", "HSE06 DFPT permittivity and Born charges with their ground state (32 atoms, 3×3×3 k-mesh, further k-points of its own for the field's response, spin-polarised): 19 min on 32 vCPUs (Intel Xeon).", "PBEsol+U single point, 2 runs (32 atoms, 3×3×3 k-mesh, spin-polarised): 79 to 83 s each on 4 vCPUs (Intel Xeon).", "PBEsol+U single point (32 atoms, 96 k-points, spin-polarised): 63 s on 16 vCPUs (Intel Xeon).", "PBEsol+U search for the lowest filling of the orbitals (32 atoms, 8 k-points, spin-polarised, light settings): 60 s on 4 vCPUs (Intel Xeon).", "PBEsol+U relaxation (32 atoms, 3×3×3 k-mesh, spin-polarised, 6 steps): 38 s on 16 vCPUs (Intel Xeon).", "PBEsol+U single point with band energies, 2 runs (32 atoms, 96 k-points, spin-polarised): 60 s (bands at 11 k-points) and 72 s (bands at 57 k-points) on 16 vCPUs (Intel Xeon).", "PBEsol+U DFPT Γ-point phonons, permittivity and Born charges with their ground state (32 atoms, 36 k-points, further k-points of its own for the field's response, spin-polarised): 6.5 min on 16 vCPUs (Intel Xeon).", "Together these used 46 vCPU-hours."]}}